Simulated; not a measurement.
{"formula": "La2IrPd3As4", "space_group": "P-4m2", "property": "Mössbauer parameters", "of": {"nucleus": "193Ir"}, "method": {"name": "r²SCAN", "program": "dft", "known_error": "These runs use the DFT code's usual PAW data, as the ground state did."}, "notes": ["The hyperfine field rests on the calculated magnetic order, leaves out its orbital and dipolar parts, which can be as large, and isn't given as a value. It has hardly been tested at this nucleus, and may be several times off.", "Spin–orbit coupling is left out, which can move the gradients at and beside Ir. In our tests it moved some heavy elements' by next to nothing, and Bi's in Bi₂Se₃ by over half.", "The gradients are those of the magnetic state, whose order, uneven filling of the orbitals or slight distortion can give a site a gradient or an asymmetry that the structure's symmetry forbids."], "caution": "The crystal's structure or ground state is in some doubt; see the notes after the results.", "structure": {"cell": {"a": 4.434, "c": 9.9}, "sites": [["La", "2g", 0, 0.5, 0.2499], ["Ir", "1a", 0, 0, 0], ["Pd", "1b", 0.5, 0.5, 0], ["Pd", "2g", 0, 0.5, 0.6206], ["As", "1c", 0.5, 0.5, 0.5], ["As", "1d", 0, 0, 0.5], ["As", "2g", 0, 0.5, 0.8719]], "relaxed_in": "r²SCAN", "starting_structure": "a calculated one from the Alexandria database"}, "values": {"sites": {"Ir": {"isomer_shift_mm_per_s": -0.9, "quadrupole_splitting_mm_per_s": -2.11, "Vzz_1e21_V_per_m2": -13.7, "asymmetry": 0, "Vzz_axis": "along c", "contact_hyperfine_field_T": null}}}, "ground_state": {"method": "r²SCAN", "program": "dft", "energy_above_hull_meV_per_atom": 105, "magnetic_order": "ferromagnetic", "kind_of_order_is_decided_in_this_method": false}, "notes_on_the_results": {"notes": ["The parameters are for atoms at rest. Velocities are for the γ ray of 73 keV. The splitting has the sign of eQVzz, for the ground level's tabulated quadrupole moment Q of +751 mb (Stone, IAEA, INDC(NDS)-0833, 2021).", "At Ir the calculation gives a contact hyperfine field of −7.2 T, counted as positive along the crystal's net spin moment.", "By Löwdin's projections in the DFT code, Ir's d orbitals hold 8.13 electrons, and dxy + dx²−y² − (dxz + dyz)/2 − dz² is −0.11, with z along the axis of Vzz. These counts move charge from anions to cations, so they compare only between sites with like neighbours, and to about 0.03 electron. A positive imbalance makes Vzz more positive, but uneven p orbitals, which aren't counted, often outweigh it.", "The isomer shift is against Ir metal, from the density at the nucleus by a straight line that is fitted to the measured shifts of 7 sites. So few sites make the known error itself unsure, and five of them are complex ions, which we calculated in salts of our own choice.", "The remaining notes are on the crystal's structure and ground state.", "The magnetic order is undecided, since the lowest states are too close to rank with confidence. DFT often gives a metal weak moments that the real one lacks, so this one's may not be real."]}, "run_times": {"this_property": ["r²SCAN single point with electric field gradients (10 atoms, 2,028 k-points, spin-polarised): 3.4 min on 16 vCPUs (Intel Xeon).", "r²SCAN single point with electric field gradients on a coarser k-mesh as a check (10 atoms, 968 k-points, spin-polarised): 6.4 min on 4 vCPUs (Intel Xeon).", "r²SCAN single point (10 atoms, 512 k-points, spin-polarised): 49 s on 16 vCPUs (AMD EPYC).", "Together these used 92 vCPU-minutes."]}}